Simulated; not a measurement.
{"formula": "LaAlSe2", "space_group": "Pm", "property": "spin–orbit splittings at the band edges", "method": {"name": "r²SCAN with spin–orbit coupling", "program": "dft", "known_error": "In our tests on 11 semiconductors with no atom heavier than tellurium, r²SCAN's split-off energies were typically 5% under the measured ones (in Carrier and Wei, arXiv:cond-mat/0403409), while its gaps are usually too narrow, and its spin splittings have had only one test against measurement (Sakano et al., arXiv:1205.3005)."}, "notes": ["The bands, and so the gap, were made self-consistent with spin–orbit coupling, with no atom moved.", "Coordinates of k are in the reciprocal axes of the conventional cell."], "caution": "The crystal's structure or ground state is in some doubt; see the notes after the results.", "values": {"r²SCAN_gap_without_the_coupling_eV": 0.48, "r²SCAN_gap_with_the_coupling_eV": 0.46, "valence_top_at": "near k = (0.47, 0, −0.33)", "conduction_bottom_at": "near k = (0.01, 0, −0.33)", "valence_spin_splitting_meV": 44, "conduction_spin_splitting_meV": 10}, "structure": {"cell": {"a": 4.287, "b": 4.168, "c": 5.939, "beta": 109.66}, "sites": [["La", "1a", 0, 0, 0], ["Al", "1b", 0.3596, 0.5, 0.424], ["Se", "1a", 0.7109, 0, 0.421], ["Se", "1b", 0.4332, 0.5, 0.8499]], "relaxed_in": "r²SCAN", "starting_structure": "a calculated one from the Alexandria database"}, "ground_state": {"method": "r²SCAN", "program": "dft", "energy_above_hull_meV_per_atom": 120, "magnetic_order": "none"}, "notes_on_the_results": {"notes": ["Without the coupling, neither edge is a threefold level that lies clear of the other bands, so no split-off energy is given.", "Spins at the valence edge: the band's two branches lie 44 meV apart. The edge lies 0.177 Å⁻¹ from the zone-boundary point k = (0.5, 0, −0.5), where time reversal makes them meet, and 46 meV higher than the band there. That is more than the splitting, so the edge has been moved by something else, and no linear coefficient describes it. Close to that point the band's branches part by 2αk, with α of 0.20 eV Å along [0 1 0], 0.14 along [1 0 2], and next to nothing at right angles to both, which doesn't count as the edge's.", "Spins at the conduction edge: the band's two branches lie 10 meV apart. The edge lies 0.193 Å⁻¹ from the zone-boundary point k = (0, 0, 0.5), where time reversal makes them meet, and 99 meV lower than the band there. That is more than the splitting, so the edge has been moved by something else, and no linear coefficient describes it. Close to that point the band's branches part by 2αk, with α of 0.10 eV Å roughly along [1 0 0], 0.06 along [0 1 0], and next to nothing at right angles to both, which doesn't count as the edge's.", "The remaining notes are on the crystal's structure and ground state.", "In r²SCAN, a gap as narrow as this crystal's is often half the real one, or less."]}, "run_times": {"this_property": ["r²SCAN+SOC single point with band energies (4 atoms, 160 k-points, with a search for the band edges over many further k-points): 11 s on 16 vCPUs (AMD EPYC)."]}}